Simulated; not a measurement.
{"formula": "Mg3Al14O24", "space_group": "Cm", "property": "electronic permittivity and Born charges", "method": {"name": "HSE06 perturbation theory, with the ions held, on the structure from r²SCAN", "program": "dft", "known_error": "In our tests of HSE06 on 19 crystals without moments, the electronic permittivity was typically 2% from the measured one, and at worst 35% too low."}, "notes": ["The indices and the reflectance, at normal incidence, hold well below the gap and above the vibrations, and the polarisability is by Clausius and Mossotti's relation. A single permittivity is a mean over directions, and the single index and the reflectance follow from the mean electronic permittivity. The principal indices are listed lowest first, and the birefringence is their spread.", "Tensors have x along a and y in the plane of a and b, and a Born tensor is that of the atom at its site's listed position, with a row for each direction of the field. An element's sites are numbered in the structure's order.", "The structure's stability wasn't tested in HSE06.", "The remaining notes are on the crystal's structure and ground state.", "The gap in r²SCAN is typically 20 to 30% too narrow, by our tests."], "structure": {"cell": {"a": 18.573, "b": 5.679, "c": 8.019, "beta": 114.62}, "sites": [["Mg", "2a", 0, 0, 0], ["Mg", "2a", 0.1724, 0, 0.4174], ["Mg", "2a", 0.5067, 0, 0.755], ["Al", "2a", 0.0913, 0, 0.7106], ["Al", "2a", 0.3333, 0, 0.3383], ["Al", "2a", 0.4166, 0, 0.0467], ["Al", "2a", 0.588, 0, 0.2076], ["Al", "2a", 0.668, 0, 0.672], ["Al", "2a", 0.752, 0, 0.3736], ["Al", "2a", 0.8396, 0, 0.0851], ["Al", "2a", 0.9195, 0, 0.5448], ["Al", "4b", 0.004, 0.2481, 0.3804], ["Al", "4b", 0.1732, 0.2453, 0.0374], ["Al", "4b", 0.3337, 0.242, 0.7231], ["O", "2a", 0.0773, 0, 0.462], ["O", "2a", 0.0963, 0, 0.953], ["O", "2a", 0.2467, 0, 0.1356], ["O", "2a", 0.2669, 0, 0.6333], ["O", "2a", 0.4134, 0, 0.8079], ["O", "2a", 0.4235, 0, 0.2989], ["O", "2a", 0.5816, 0, 0.4526], ["O", "2a", 0.5979, 0, 0.9872], ["O", "2a", 0.7517, 0, 0.1263], ["O", "2a", 0.7557, 0, 0.6238], ["O", "2a", 0.9064, 0, 0.7604], ["O", "2a", 0.9242, 0, 0.3048], ["O", "4b", 0.0005, 0.2216, 0.608], ["O", "4b", 0.0052, 0.2798, 0.151], ["O", "4b", 0.1614, 0.2519, 0.7937], ["O", "4b", 0.1711, 0.2807, 0.279], ["O", "4b", 0.3358, 0.2706, 0.4615], ["O", "4b", 0.3471, 0.2528, 0.9654]], "relaxed_in": "r²SCAN", "starting_structure": "a calculated one from the Materials Project"}, "values": {"electronic_permittivity": 2.9, "refractive_index": 1.7, "principal_refractive_indices": [1.697, 1.705, 1.708], "birefringence": 0.011, "reflectance_below_the_gap": 0.068, "electronic_polarisability_Å3_per_formula_unit": 35.6, "electronic_permittivity_tensor": [[2.88, 0, 0], [0, 2.91, 0], [0, 0, 2.92]], "born_charges_e": [{"site": "Mg1", "mean": 2.1, "tensor": [[2.15, 0, -0.02], [0, 2.07, 0], [0, 0, 2.09]]}, {"site": "Mg2", "mean": 2.03, "tensor": [[2.13, 0, -0.01], [0, 2.04, 0], [-0.04, 0, 1.92]]}, {"site": "Mg3", "mean": 2.05, "tensor": [[2.1, 0, 0.01], [0, 2.01, 0], [0, 0, 2.05]]}, {"site": "Al1", "mean": 2.89, "tensor": [[2.61, 0, 0.3], [0, 2.95, 0], [0.25, 0, 3.11]]}, {"site": "Al2", "mean": 2.85, "tensor": [[2.96, 0, 0.02], [0, 2.93, 0], [-0.04, 0, 2.66]]}, {"site": "Al3", "mean": 2.89, "tensor": [[2.61, 0, 0.15], [0, 2.92, 0], [0.18, 0, 3.14]]}, {"site": "Al4", "mean": 2.82, "tensor": [[3.33, 0, -0.13], [0, 2.52, 0], [-0.17, 0, 2.62]]}, {"site": "Al5", "mean": 2.8, "tensor": [[2.96, 0, -0.08], [0, 2.62, 0], [-0.06, 0, 2.81]]}, {"site": "Al6", "mean": 2.86, "tensor": [[2.82, 0, 0.18], [0, 2.71, 0], [0.18, 0, 3.06]]}, {"site": "Al7", "mean": 2.78, "tensor": [[2.9, 0, -0.11], [0, 2.65, 0], [-0.06, 0, 2.8]]}, {"site": "Al8", "mean": 2.83, "tensor": [[3.18, 0, -0.09], [0, 2.67, 0], [-0.1, 0, 2.64]]}, {"site": "Al9", "mean": 2.83, "tensor": [[2.68, 0.16, -0.02], [0.14, 3.07, -0.25], [0.01, -0.18, 2.75]]}, {"site": "Al10", "mean": 2.91, "tensor": [[2.58, -0.06, 0.05], [-0.06, 3.1, 0.1], [0.05, 0.11, 3.05]]}, {"site": "Al11", "mean": 2.89, "tensor": [[2.52, -0.03, -0.02], [0.01, 3.09, -0.09], [-0.03, -0.16, 3.05]]}, {"site": "O1", "mean": -1.9, "tensor": [[-1.89, 0, 0.03], [0, -1.96, 0], [-0.02, 0, -1.84]]}, {"site": "O2", "mean": -1.93, "tensor": [[-1.86, 0, -0.03], [0, -1.97, 0], [-0.03, 0, -1.97]]}, {"site": "O3", "mean": -1.9, "tensor": [[-1.81, 0, -0.47], [0, -2.02, 0], [-0.47, 0, -1.85]]}, {"site": "O4", "mean": -1.84, "tensor": [[-1.72, 0, -0.25], [0, -2.07, 0], [-0.26, 0, -1.74]]}, {"site": "O5", "mean": -1.92, "tensor": [[-1.87, 0, -0.02], [0, -1.93, 0], [-0.01, 0, -1.98]]}, {"site": "O6", "mean": -1.98, "tensor": [[-2.26, 0, 0.1], [0, -1.9, 0], [0.08, 0, -1.79]]}, {"site": "O7", "mean": -1.98, "tensor": [[-1.94, 0, -0.17], [0, -1.84, 0], [-0.16, 0, -2.15]]}, {"site": "O8", "mean": -1.9, "tensor": [[-1.92, 0, 0.01], [0, -1.87, 0], [0.05, 0, -1.92]]}, {"site": "O9", "mean": -1.98, "tensor": [[-2.27, 0, 0.04], [0, -1.8, 0], [0.05, 0, -1.88]]}, {"site": "O10", "mean": -2.0, "tensor": [[-2.26, 0, 0.04], [0, -1.81, 0], [0.08, 0, -1.92]]}, {"site": "O11", "mean": -1.92, "tensor": [[-1.9, 0, 0.07], [0, -1.91, 0], [0.08, 0, -1.93]]}, {"site": "O12", "mean": -1.97, "tensor": [[-1.9, 0, -0.15], [0, -1.85, 0], [-0.18, 0, -2.14]]}, {"site": "O13", "mean": -1.9, "tensor": [[-1.91, -0.03, -0.04], [-0.02, -1.91, 0], [-0.02, -0.02, -1.88]]}, {"site": "O14", "mean": -1.91, "tensor": [[-1.94, -0.03, 0.01], [-0.05, -1.91, 0.01], [0, -0.01, -1.9]]}, {"site": "O15", "mean": -1.89, "tensor": [[-1.61, -0.36, 0.12], [-0.36, -1.99, 0.06], [0.13, 0.06, -2.07]]}, {"site": "O16", "mean": -1.9, "tensor": [[-1.92, 0.02, 0.01], [0.05, -1.89, -0.01], [-0.01, 0.01, -1.87]]}, {"site": "O17", "mean": -1.98, "tensor": [[-1.88, 0.06, 0.03], [0.05, -2.14, -0.16], [0.03, -0.15, -1.92]]}, {"site": "O18", "mean": -1.89, "tensor": [[-1.59, 0.36, 0.16], [0.37, -2.0, -0.07], [0.14, -0.06, -2.09]]}]}, "ground_state": {"method": "r²SCAN", "program": "dft", "energy_above_hull_meV_per_atom": 21, "magnetic_order": "none"}, "run_times": {"this_property": ["HSE06 single point (41 atoms, 9 k-points): 22 s on 16 vCPUs (AMD EPYC).", "HSE06 DFPT permittivity and Born charges with their ground state (41 atoms, 9 k-points, further k-points of its own for the field's response): 1.7 min on 16 vCPUs (AMD EPYC).", "Together these used 34 vCPU-minutes."]}}